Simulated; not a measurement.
{"formula": "Bi3Te2Se", "space_group": "P-3m1", "property": "electric field gradients and quadrupole couplings", "method": {"name": "r²SCAN+rVV10", "program": "dft", "known_error": "In our tests on 74 crystals, 83 quadrupole couplings of various elements lay typically 10% from the measured ones, and within 25% four times in five, though small ones can be far off."}, "notes": ["Spin–orbit coupling is left out, which can move the gradients at and beside Bi and Te. In our tests it moved some heavy elements' by next to nothing, and Bi's in Bi₂Se₃ by over half."], "caution": "Some of these results are doubtful; see the notes after them.", "values": {"sites": null}, "structure": {"cell": {"a": 4.346, "c": 24.463}, "sites": [["Bi", "2c", 0, 0, 0.133], ["Bi", "2d", "1/3", "2/3", 0.2818], ["Bi", "2d", "1/3", "2/3", 0.5345], ["Te", "2c", 0, 0, 0.3532], ["Te", "2d", "1/3", "2/3", 0.0623], ["Se", "2d", "1/3", "2/3", 0.7921]], "relaxed_in": "r²SCAN+rVV10", "starting_structure": "a calculated one from the Open Quantum Materials Database"}, "ground_state": {"method": "r²SCAN+rVV10", "program": "dft", "energy_above_hull_meV_per_atom": 1, "magnetic_order": "none"}, "notes_on_the_results": {"notes": ["The gradients are for atoms at rest. Vzz is the tensor's principal value of largest size, in 10²¹ V/m², and η its asymmetry. C_Q is the size of eQVzz/h, for ²⁰⁹Bi, which has spin 9/2 and Q = −422 mb (arXiv:2503.19488). A site's number counts its element's sites in the structure's order. None is given as a value, since a gradient at Bi didn't settle.", "At Bi1, Vzz = −1.07 along c and η = 0, so ²⁰⁹Bi has C_Q = 10.9 MHz and its highest NQR line at 1.82 MHz.", "The gradient at Bi2 didn't settle, since its Vzz of about −0.06 changes by 0.15 on a coarser mesh of k-points.", "At Bi3, Vzz = +2.30 along c and η = 0, so ²⁰⁹Bi has C_Q = 23.5 MHz and its highest NQR line at 3.92 MHz. A coarser mesh of k-points changes it by 12%.", "By Löwdin's projections, Bi1's p orbital along the axis of Vzz holds 0.84 electrons, and the two across it 0.84 each on average; Bi3's p orbital along the axis of Vzz holds 1.05 electrons, and the two across it 1.02 each on average. These counts move charge from anions to cations, so they compare only between sites with like neighbours, and to about 0.03 electron. In our tests an imbalance of under 0.2 electron followed the gradient poorly.", "Vzz at other sites: Te1 −0.06, Te2 −3.89, Se +1.64. Vzz at Te1 is unsure, since it changes much with the k-points.", "At another element's site that isn't called unsure, a coarser mesh of k-points may change the gradient by up to a quarter, or by 0.04 × 10²¹ V/m² where it is small.", "The remaining notes are on the crystal's structure and ground state.", "The ground state's bands, in r²SCAN+rVV10, touch or overlap only slightly, and that functional can close a real gap."]}, "run_times": {"this_property": ["r²SCAN+rVV10 single point with electric field gradients, 2 runs (12 atoms, 800 eV cutoff): 48 s (288 k-points) and 54 s (576 k-points) on 16 vCPUs (AMD EPYC).", "r²SCAN+rVV10 single point (12 atoms, 288 k-points): 17 s on 16 vCPUs (AMD EPYC).", "Together these used 32 vCPU-minutes."]}}